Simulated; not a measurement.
{"formula": "Zr4TiSiSb2", "space_group": "I4/mcm", "property": "Mössbauer parameters", "of": {"nucleus": "121Sb"}, "method": {"name": "r²SCAN", "program": "dft", "known_error": "In our tests its isomer shifts missed 16 measured ones by 0.5 mm/s on average, and its quadrupole couplings missed 83 measured ones of various elements, three of them Sb's, by 10% in the median."}, "notes": ["The parameters are for atoms at rest. Velocities are for the γ ray of 37.13 keV. The coupling is eQVzz, for the ground level's tabulated quadrupole moment Q of −543 mb (Stone, IAEA, INDC(NDS)-0833, 2021).", "The isomer shift is against InSb, from the density at the nucleus by a straight line that is fitted to the measured shifts of 16 sites. In our tests that line put InSb itself at +0.47 mm/s, and not at zero. How well it ranks similar crystals hasn't been tested.", "Spin–orbit coupling is left out, which can move the gradients at and beside Sb. In our tests it moved some heavy elements' by next to nothing, and Bi's in Bi₂Se₃ by over half.", "Where the asymmetry is near 1, the signs and Vzz's axis say little."], "values": {"sites": {"Sb": {"isomer_shift_mm_per_s": 2.34, "quadrupole_coupling_mm_per_s": -4.17, "Vzz_1e21_V_per_m2": 9.52, "asymmetry": 0.94, "Vzz_axis": "along c"}}}, "structure": {"cell": {"a": 10.973, "c": 5.37}, "sites": [["Zr", "16k", 0.0781, 0.2089, 0], ["Ti", "4b", 0, 0.5, 0.25], ["Si", "4a", 0, 0, 0.25], ["Sb", "8h", 0.1564, 0.6564, 0]], "relaxed_in": "r²SCAN", "starting_structure": "a calculated one, made by putting other elements into a structure from the Materials Project or the Crystallography Open Database and relaxing it with the learned potential PET-OMat"}, "ground_state": {"method": "r²SCAN", "program": "dft", "energy_above_hull_meV_per_atom": 0, "magnetic_order": "none"}, "notes_on_the_results": {"notes": ["By Löwdin's projections, Sb's valence shell holds 1.47 s and 3.78 p electrons, of which the p orbital along the axis of Vzz holds 1.24 electrons, and the two across it 1.27 each on average. These counts move charge from anions to cations, so they compare only between sites with like neighbours, and to about 0.03 electron. In our tests an imbalance of under 0.2 electron followed the gradient poorly. In a few test crystals an s electron was worth about −19 mm/s of shift, and a p electron +1."]}, "run_times": {"this_property": ["r²SCAN single point with electric field gradients (16 atoms, 648 k-points): 18 s on 16 vCPUs (AMD EPYC).", "r²SCAN single point with electric field gradients (16 atoms, 320 k-points): 26 s on 4 vCPUs (AMD EPYC).", "r²SCAN single point (16 atoms, 320 k-points): 45 s on 4 vCPUs (AMD EPYC).", "Together these used 9.5 vCPU-minutes."]}}